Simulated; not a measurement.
{"material": "amorphous SiO₂/largely crystalline HfO₂ with an oxide layer of 50% Hg and 50% Mo", "family": "dipole layers between amorphous silica and largely crystalline hafnia", "design": {"dopant": "Mo", "codopant": "Hg", "share": 50}, "added_cations_1e14_per_cm2": {"Hg": 3.63, "Mo": 3.63}, "method": "Learned potentials made this structure. NEP89 quenched the two films, and PET-MAD relaxed them, and then, with every mass set to 25 u, melted the middle of the stack at 5000 K, held it at 3200 K for 4.5 ps, cooled it to 1400 K in 9 ps and then to 100 K, and relaxed it. r²SCAN at 500 eV (PAW, Γ point, dipole correction) then relaxed it for up to 12 steps, towards 0.12 eV/Å. Atoms tagged 0 stayed where the potentials put them, and those tagged 2 moved as one body. The undoped stacks' and crystalline oxides' values were calculated beforehand in the DFT code, with the same PAW files. A threshold shift is the vacuum step of a blank, which is the same stack with a layer of HfO₂, less this stack's.", "check_against_measurements": "This method missed its check: for six elements, differences between mean shifts were 0.32 V off, where 0.25 was allowed and predicting no change gives 0.44. That supports a large change's direction, and not its size. The other quantities are unchecked. No measured shift was compared for Hg. No measured shift was compared for Mo.", "limits": "There is no silicon channel, gate metal or fixed charge, and the layer was put at the interface by hand. The potentials have no explicit long-range electrostatics. PET-MAD's energies favour large dipoles more than r²SCAN's do, so it probably exaggerates differences between layers. The slab's free faces can set its gap. The melt's height is fixed by an assumed volume for each oxide, which the added thickness mostly repeats.", "note": "This is one small glass. Its step scatters from glass to glass by 0.6 to 1.2 V, depending on the layer, so only the mean of many is a prediction. A state's shares are as the DFT code divides it among the atoms, and another division would give other shares.", "zero_of_the_shifts": "The blank only adds HfO₂ to HfO₂, which should shift nothing, yet its vacuum step lies 0.26 ± 0.05 V from that of the stack with no layer, for an unknown cause. So the zero of these shifts is unsure by about that much, and those from the blank were mostly more negative than the measured ones.", "threshold_shift_of_all_cells_V": {"mean": -0.669, "standard_error": 0.073, "cells": 98, "mean_from_the_stack_with_no_layer": -0.416}, "r2SCAN": {"vacuum_step_hafnia_less_silica_eV": -0.508, "slab_gap_eV": 2.332, "highest_filled_state_shares": {"O": 0.95, "Si": 0.0, "Hf": 0.05, "Hg": 0.0, "Mo": 0.0}, "lowest_empty_state_shares": {"O": 0.39, "Si": 0.0, "Hf": 0.04, "Hg": 0.01, "Mo": 0.56}, "threshold_shift_V": -1.347, "largest_force_left_eV_per_angstrom": 0.178, "dopants": {"Hg": {"effective_coordination_number": 2.65, "oxygen_bond_angstrom": 2.1, "share_of_its_oxygens_on_Si": 0.25, "share_of_its_oxygens_on_Hf": 0.5}, "Mo": {"effective_coordination_number": 4.09, "oxygen_bond_angstrom": 1.792, "share_of_its_oxygens_on_Si": 0.11, "share_of_its_oxygens_on_Hf": 0.44}}, "Si_O_Si_bridges": 45, "oxygens_on_one_Si": 6, "O_O_bonds": 0}, "structure_from_the_learned_potentials": {"cell_angstrom": [10.5, 10.5, 30.0], "elements": "O O O O O O O O O O Si O O Si O Si O Si Si Si O O Si O Si Si O O O O O O O O O Si Si Si Si O O O O Si Si Si Si O O O O O O Si O Si Si Si O Si Si O O O Si O O O O O O O Hf O O Hf O O O Hf Hf O Hf O Hf Hf Hf Hf O Hf O O Hf O O O Hf Hf Hf O O O O O O O O O O O O Hf Hf O Hf Hf O O O Hf O O Hf O O O O O Hf O O O O O O Hf O O Hf O O O O Hf O O O O Hg O O O O Mo O O O Mo Hg O Hg O Hg Mo O Mo O O", "tags": "000000101001100110010111001110000001011111110011010100101011101010111111111211222211112211212122112222211112221211221211111121212122122122112222111111111111111111111111", "positions_angstrom": [[5.554, 1.892, 6.247], [6.562, 4.452, 5.739], [10.26, 9.547, 7.684], [0.335, 1.472, 8.803], [4.855, 10.169, 7.611], [3.696, 0.195, 5.271], [6.354, 3.303, 11.789], [0.95, 10.071, 5.358], [0.589, 9.744, 14.713], [6.982, 8.707, 7.712], [5.445, 3.518, 6.541], [2.632, 6.278, 13.435], [4.979, 10.454, 12.407], [2.313, 3.588, 6.175], [0.058, 5.784, 7.95], [3.446, 7.581, 9.679], [1.051, 0.794, 12.583], [0.138, 5.9, 6.336], [1.889, 1.726, 8.407], [3.903, 6.487, 12.447], [4.656, 7.613, 8.517], [2.082, 7.148, 8.923], [10.075, 8.415, 10.992], [7.857, 3.543, 9.694], [2.177, 0.62, 5.731], [10.296, 10.442, 9.013], [7.385, 1.044, 11.07], [9.061, 1.154, 14.28], [8.956, 2.813, 12.083], [8.821, 9.131, 5.654], [3.919, 3.954, 6.083], [5.776, 3.847, 8.131], [0.394, 7.495, 5.986], [2.238, 0.575, 7.339], [6.264, 9.827, 5.471], [3.949, 9.27, 12.106], [7.304, 8.705, 6.099], [1.684, 2.181, 13.191], [0.885, 6.086, 9.332], [10.391, 6.931, 10.365], [8.689, 0.179, 9.159], [6.207, 5.456, 10.201], [3.498, 6.486, 10.878], [2.558, 3.518, 10.519], [7.601, 5.665, 6.181], [6.919, 4.729, 8.935], [9.388, 2.567, 13.646], [2.616, 9.328, 13.015], [7.612, 5.646, 7.804], [4.107, 3.945, 10.436], [9.173, 5.46, 5.735], [0.167, 8.609, 12.47], [2.057, 3.175, 7.722], [10.387, 9.056, 6.142], [0.432, 9.551, 10.171], [5.102, 0.3, 6.127], [5.387, 4.479, 11.24], [5.566, 8.991, 8.477], [1.521, 4.698, 9.972], [1.07, 9.766, 13.182], [7.684, 2.657, 11.085], [7.103, 7.134, 5.644], [4.881, 5.216, 12.598], [1.957, 2.213, 5.308], [7.664, 10.147, 10.269], [1.336, 4.87, 5.825], [3.532, 9.002, 10.51], [4.66, 7.886, 12.68], [2.214, 3.208, 12.06], [8.498, 8.905, 10.991], [2.6, 2.026, 9.818], [6.193, 9.557, 9.877], [3.003, 5.983, 20.614], [5.024, 2.2, 17.082], [8.278, 6.965, 21.097], [1.281, 7.366, 23.197], [8.238, 5.991, 16.115], [2.745, 2.07, 19.011], [8.281, 6.0, 24.673], [10.031, 4.7, 24.302], [4.783, 2.116, 23.2], [4.783, 5.997, 24.669], [10.116, 6.145, 20.407], [4.838, 9.891, 20.921], [1.019, 3.026, 19.313], [8.186, 8.363, 18.903], [6.529, 9.949, 24.299], [6.534, 4.704, 24.3], [9.845, 1.651, 19.148], [6.445, 0.682, 20.634], [6.53, 8.477, 22.907], [9.734, 4.127, 20.067], [1.28, 2.115, 23.201], [1.304, 7.165, 21.084], [1.28, 8.806, 24.722], [8.279, 0.747, 24.676], [4.7, 8.56, 19.488], [9.226, 10.028, 15.515], [10.029, 9.951, 24.3], [3.032, 3.226, 22.915], [10.031, 3.227, 22.914], [8.278, 8.806, 24.719], [4.784, 3.557, 24.726], [1.678, 4.629, 20.293], [1.364, 9.96, 20.552], [3.146, 7.321, 19.106], [4.812, 7.173, 21.122], [4.778, 0.747, 24.672], [10.031, 8.476, 22.91], [3.031, 8.478, 22.91], [0.596, 3.929, 17.59], [8.28, 7.365, 23.194], [1.43, 8.584, 18.976], [7.996, 9.86, 20.378], [4.78, 7.365, 23.195], [3.032, 4.7, 24.302], [1.208, 1.86, 21.103], [1.282, 5.996, 24.67], [3.008, 7.627, 16.01], [6.495, 6.001, 20.562], [3.01, 4.888, 15.963], [4.795, 10.28, 15.988], [9.978, 5.502, 17.32], [8.636, 9.076, 17.194], [8.282, 3.558, 24.726], [6.338, 7.382, 19.074], [10.028, 5.948, 22.714], [8.489, 3.721, 17.729], [8.281, 2.114, 23.201], [4.788, 1.907, 21.028], [1.28, 3.554, 24.729], [3.024, 0.699, 22.715], [7.197, 4.164, 20.131], [3.031, 5.95, 22.715], [10.027, 0.698, 22.716], [3.027, 0.729, 20.511], [4.781, 8.805, 24.723], [6.528, 0.699, 22.715], [9.951, 0.224, 20.649], [0.649, 6.612, 18.558], [1.278, 0.746, 24.674], [6.533, 5.949, 22.712], [6.534, 3.228, 22.912], [3.03, 9.952, 24.3], [2.864, 1.83, 14.256], [8.24, 1.819, 21.111], [6.922, 1.779, 18.886], [7.396, 0.772, 16.242], [2.621, 10.161, 16.324], [4.698, 4.965, 20.008], [0.509, 6.238, 15.678], [8.116, 8.993, 14.38], [8.57, 3.702, 14.503], [5.899, 0.624, 17.085], [6.045, 9.946, 18.521], [0.916, 9.622, 17.366], [3.244, 9.858, 18.9], [2.262, 6.269, 15.285], [6.591, 9.76, 13.402], [10.008, 8.709, 19.726], [4.669, 3.465, 18.673], [7.368, 6.093, 13.447], [4.344, 3.137, 14.669], [7.452, 5.101, 14.808], [8.747, 6.343, 18.782], [8.307, 2.999, 19.3], [0.439, 2.972, 13.871], [5.847, 4.407, 15.245]]}, "structure_after_r2SCAN": {"cell_angstrom": [10.5, 10.5, 30.0], "elements": "O O O O O O O O O O Si O O Si O Si O Si Si Si O O Si O Si Si O O O O O O O O O Si Si Si Si O O O O Si Si Si Si O O O O O O Si O Si Si Si O Si Si O O O Si O O O O O O O Hf O O Hf O O O Hf Hf O Hf O Hf Hf Hf Hf O Hf O O Hf O O O Hf Hf Hf O O O O O O O O O O O O Hf Hf O Hf Hf O O O Hf O O Hf O O O O O Hf O O O O O O Hf O O Hf O O O O Hf O O O O Hg O O O O Mo O O O Mo Hg O Hg O Hg Mo O Mo O O", "tags": "000000101001100110010111001110000001011111110011010100101011101010111111111211222211112211212122112222211112221211221211111121212122122122112222111111111111111111111111", "positions_angstrom": [[5.554, 1.892, 6.247], [6.562, 4.452, 5.739], [10.26, 9.547, 7.684], [0.335, 1.472, 8.803], [4.855, 10.169, 7.611], [3.696, 0.195, 5.271], [6.166, 3.314, 11.716], [0.95, 10.071, 5.358], [0.604, 9.975, 14.69], [6.982, 8.707, 7.712], [5.445, 3.518, 6.541], [2.539, 6.402, 13.51], [5.029, 10.488, 12.396], [2.313, 3.588, 6.175], [0.058, 5.784, 7.95], [3.415, 7.639, 9.661], [0.885, 1.024, 12.604], [0.138, 5.9, 6.336], [1.889, 1.726, 8.407], [3.768, 6.57, 12.462], [4.656, 7.613, 8.517], [2.056, 7.213, 8.882], [10.079, 8.474, 11.026], [7.834, 3.574, 9.748], [2.177, 0.62, 5.731], [10.296, 10.442, 9.013], [7.358, 1.076, 11.044], [9.065, 1.622, 14.721], [8.697, 2.864, 12.265], [8.821, 9.131, 5.654], [3.919, 3.954, 6.083], [5.776, 3.847, 8.131], [0.394, 7.495, 5.986], [2.238, 0.575, 7.339], [6.264, 9.827, 5.471], [3.946, 9.366, 12.075], [7.304, 8.705, 6.099], [1.504, 2.434, 13.177], [0.866, 6.153, 9.323], [10.401, 6.991, 10.388], [8.69, 0.182, 9.158], [6.166, 5.49, 10.165], [3.348, 6.584, 10.896], [2.492, 3.581, 10.467], [7.601, 5.665, 6.181], [6.919, 4.729, 8.935], [9.228, 2.909, 13.803], [2.573, 9.603, 12.882], [7.612, 5.646, 7.804], [4.011, 4.069, 10.313], [9.173, 5.46, 5.735], [0.163, 8.744, 12.496], [2.057, 3.175, 7.722], [10.387, 9.056, 6.142], [0.448, 9.582, 10.178], [5.102, 0.3, 6.127], [5.273, 4.547, 11.173], [5.566, 8.991, 8.477], [1.451, 4.746, 9.93], [1.029, 9.975, 13.145], [7.558, 2.692, 11.131], [7.103, 7.134, 5.644], [4.735, 5.276, 12.526], [1.957, 2.213, 5.308], [7.659, 10.17, 10.271], [1.336, 4.87, 5.825], [3.562, 9.07, 10.464], [4.543, 7.957, 12.7], [2.162, 3.342, 12.018], [8.502, 8.949, 11.013], [2.571, 2.057, 9.828], [6.203, 9.561, 9.867], [2.354, 6.788, 20.591], [4.332, 2.896, 17.11], [7.624, 7.747, 21.032], [0.628, 8.187, 23.168], [7.899, 6.616, 15.895], [2.094, 2.868, 19.009], [7.627, 6.822, 24.644], [9.378, 5.522, 24.273], [4.13, 2.938, 23.171], [4.13, 6.819, 24.64], [9.472, 6.945, 20.37], [4.192, 10.702, 20.881], [0.386, 3.817, 19.337], [7.54, 9.174, 18.896], [5.876, 10.771, 24.27], [5.88, 5.526, 24.271], [9.222, 2.442, 19.12], [5.825, 1.488, 20.602], [5.876, 9.298, 22.878], [9.068, 4.939, 20.025], [0.627, 2.936, 23.172], [0.659, 8.001, 21.034], [0.626, 9.627, 24.693], [7.626, 1.569, 24.648], [4.098, 9.367, 19.452], [9.27, 10.392, 15.679], [9.376, 10.773, 24.271], [2.378, 4.048, 22.887], [9.378, 4.048, 22.885], [7.624, 9.628, 24.69], [4.131, 4.379, 24.698], [0.997, 5.442, 20.319], [0.741, 10.77, 20.52], [2.537, 8.128, 19.082], [4.155, 7.994, 21.094], [4.124, 1.569, 24.643], [9.378, 9.298, 22.881], [2.378, 9.3, 22.881], [0.011, 4.701, 17.589], [7.627, 8.187, 23.166], [0.815, 9.355, 18.994], [7.387, 10.658, 20.431], [4.127, 8.187, 23.166], [2.379, 5.522, 24.273], [0.553, 2.658, 21.09], [0.628, 6.818, 24.642], [2.829, 8.103, 15.908], [5.817, 6.782, 20.554], [2.682, 5.382, 16.198], [4.325, 10.895, 16.051], [9.502, 6.301, 17.27], [8.047, 9.894, 17.187], [7.628, 4.379, 24.698], [5.709, 8.134, 19.058], [9.375, 6.77, 22.686], [7.887, 4.477, 17.66], [7.628, 2.936, 23.173], [4.16, 2.719, 20.99], [0.627, 4.376, 24.701], [2.37, 1.521, 22.687], [6.522, 4.988, 19.995], [2.378, 6.771, 22.687], [9.373, 1.52, 22.688], [2.403, 1.529, 20.485], [4.127, 9.627, 24.694], [5.875, 1.521, 22.687], [9.316, 1.033, 20.633], [0.104, 7.392, 18.557], [0.624, 1.568, 24.645], [5.879, 6.771, 22.683], [5.88, 4.049, 22.884], [2.376, 10.774, 24.271], [2.616, 2.185, 14.334], [7.582, 2.664, 21.07], [6.3, 2.555, 18.826], [6.714, 1.672, 16.136], [2.225, 10.652, 16.278], [4.021, 5.756, 19.982], [0.273, 6.846, 15.68], [8.27, 9.359, 14.393], [8.41, 4.137, 14.52], [5.356, 1.402, 17.102], [5.548, 10.682, 18.553], [0.326, 10.201, 17.22], [2.618, 10.658, 18.84], [2.033, 6.708, 15.328], [6.628, 9.904, 13.476], [9.38, 9.537, 19.666], [4.016, 4.251, 18.639], [7.137, 6.339, 13.25], [4.04, 3.582, 14.702], [7.212, 5.501, 14.71], [8.203, 7.187, 18.672], [7.68, 3.811, 19.243], [0.282, 3.334, 13.751], [5.588, 4.878, 15.168]]}, "run_times": ["melt and quench of 2 cells with the learned potential PET-MAD, 64 runs (168 atoms): 3,523 to 6,731 s each on 4 vCPUs (AMD EPYC, Intel Xeon).", "r²SCAN relaxation, 121 runs (168 atoms): 166 to 1,417 s each on 16 vCPUs (AMD EPYC, Intel Xeon).", "HSE06 single point, 3 runs (168 atoms): 482 to 1,076 s each on 16 vCPUs (AMD EPYC, Intel Xeon)."]}